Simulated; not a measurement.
{"formula": "CaSn2Te3", "space_group": "Immm", "property": "band gap under pressure", "method": {"name": "r²SCAN+rVV10, from cells of slightly less and more volume with the shape and atoms relaxed, at 0 K", "program": "dft", "known_error": "In our tests of r²SCAN on nine mostly stiff crystals without moments, the gap's dE/d ln V was on average 1.0 eV from the measured one and its dE/dP 7 meV per GPa, though a soft crystal's error per GPa can be many times that."}, "notes": ["The slopes leave out spin–orbit coupling, which can change them.", "The remaining notes are on the crystal's structure and ground state.", "Without spin–orbit coupling, a narrow gap in r²SCAN+rVV10 of a compound of Sb, Te, Hg or Tl can be too wide as well as too narrow.", "With spin–orbit coupling a gap in r²SCAN+rVV10 is usually too narrow, so it needn't be nearer the real one than the gap without."], "values": {"gap_slope_with_pressure_meV_per_GPa": -53.5, "gap_slope_with_log_volume_eV": 2.4, "least_direct_gap_slope_with_log_volume_eV": 2.5, "hydrostatic_bulk_modulus_GPa": 44.9}, "structure": {"cell": {"a": 4.492, "b": 6.334, "c": 13.536}, "sites": [["Ca", "2a", 0, 0, 0], ["Sn", "4i", 0, 0, 0.3339], ["Te", "2d", 0.5, 0, 0.5], ["Te", "4j", 0.5, 0, 0.1668]], "relaxed_in": "r²SCAN+rVV10", "starting_structure": "a calculated one from the Alexandria database"}, "ground_state": {"method": "r²SCAN+rVV10", "program": "dft", "energy_above_hull_meV_per_atom": 28, "band_gap_eV": 0.71, "band_gap_with_spin_orbit_eV": 0.59, "magnetic_order": "none"}, "notes_on_the_results": {"notes": ["With 2% less and more volume (steps of 0.02 in ln V), and the shape and atoms relaxed, the pressure changes by +0.94 and −0.86 GPa, which is a bulk modulus of 44.9 GPa. Each 1% of volume changes a by 0.34%, b by 0.33% and c by 0.32%.", "The r²SCAN+rVV10 gap changes by −49 meV when squeezed and by +47 meV when stretched, so dE/d ln V is 2.40 eV and dE/dP is −53.5 meV per GPa.", "The least direct gap changes by −51 meV when squeezed and by +49 meV when stretched, so its dE/d ln V is 2.50 eV and its dE/dP is −55.6 meV per GPa."]}, "run_times": {"this_property": ["r²SCAN+rVV10 relaxation in a fixed cell, 6 runs (6 atoms, 192 k-points): from 5 s to 10 s (both of those: 2 steps) on 16 vCPUs (AMD EPYC), summing to 48 s.", "r²SCAN+rVV10 single point with band energies, 3 runs (6 atoms, 135 k-points, bands at 48 k-points): 14 to 16 s each on 4 vCPUs (AMD EPYC), summing to 45 s.", "Together these used 16 vCPU-minutes."]}}